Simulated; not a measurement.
{"material": "amorphous SiO₂/largely crystalline HfO₂ with an oxide layer of 50% Cs and 50% Te", "family": "dipole layers between amorphous silica and largely crystalline hafnia", "design": {"dopant": "Te", "codopant": "Cs", "share": 50}, "added_cations_1e14_per_cm2": {"Cs": 3.63, "Te": 3.63}, "method": "Learned potentials made this structure. NEP89 quenched the two films, and PET-MAD relaxed them, and then, with every mass set to 25 u, melted the middle of the stack at 5000 K, held it at 3200 K for 4.5 ps, cooled it to 1400 K in 9 ps and then to 100 K, and relaxed it. r²SCAN at 500 eV (PAW, Γ point, dipole correction) then relaxed it for up to 12 steps, towards 0.12 eV/Å. Atoms tagged 0 stayed where the potentials put them, and those tagged 2 moved as one body. The undoped stacks' and crystalline oxides' values were calculated beforehand in the DFT code, with the same PAW files. A threshold shift is the vacuum step of a blank, which is the same stack with a layer of HfO₂, less this stack's.", "check_against_measurements": "This method missed its check: for six elements, differences between mean shifts were 0.32 V off, where 0.25 was allowed and predicting no change gives 0.44. That supports a large change's direction, and not its size. The other quantities are unchecked. No measured shift was compared for Cs. No measured shift was compared for Te.", "limits": "There is no silicon channel, gate metal or fixed charge, and the layer was put at the interface by hand. The potentials have no explicit long-range electrostatics. PET-MAD's energies favour large dipoles more than r²SCAN's do, so it probably exaggerates differences between layers. The slab's free faces can set its gap. The melt's height is fixed by an assumed volume for each oxide, which the added thickness mostly repeats.", "note": "This is one small glass. Its step scatters from glass to glass by 0.6 to 1.2 V, depending on the layer, so only the mean of many is a prediction. A state's shares are as the DFT code divides it among the atoms, and another division would give other shares.", "zero_of_the_shifts": "The blank only adds HfO₂ to HfO₂, which should shift nothing, yet its vacuum step lies 0.26 ± 0.05 V from that of the stack with no layer, for an unknown cause. So the zero of these shifts is unsure by about that much, and those from the blank were mostly more negative than the measured ones.", "threshold_shift_of_all_cells_V": {"mean": -1.445, "standard_error": 0.093, "cells": 127, "mean_from_the_stack_with_no_layer": -1.183}, "r2SCAN": {"vacuum_step_hafnia_less_silica_eV": 2.424, "slab_gap_eV": 2.043, "highest_filled_state_shares": {"O": 0.95, "Si": 0.0, "Hf": 0.05, "Cs": 0.0, "Te": 0.0}, "lowest_empty_state_shares": {"O": 0.6, "Si": 0.37, "Hf": 0.0, "Cs": 0.02, "Te": 0.0}, "threshold_shift_V": -4.043, "largest_force_left_eV_per_angstrom": 0.055, "dopants": {"Cs": {"effective_coordination_number": 6.47, "oxygen_bond_angstrom": 3.107, "share_of_its_oxygens_on_Si": 0.43, "share_of_its_oxygens_on_Hf": 0.57}, "Te": {"effective_coordination_number": 3.38, "oxygen_bond_angstrom": 1.93, "share_of_its_oxygens_on_Si": 0.4, "share_of_its_oxygens_on_Hf": 0.6}}, "Si_O_Si_bridges": 45, "oxygens_on_one_Si": 7, "O_O_bonds": 0}, "structure_from_the_learned_potentials": {"cell_angstrom": [10.5, 10.5, 31.0], "elements": "O O O O O O Si Si O Si Si O Si Si O O O Si O O O O O Si O Si O O O O O O Si O O Si Si Si O Si O O O O Si O O O Si O O Si Si Si O Si O O O Si O Si O O O Si O O O Si O O O Hf O Hf O O Hf O O O O O Hf Hf O O O O O O Hf O Hf O O O O Hf O O O O O O Hf Hf Hf Hf O O Hf O O O Hf Hf O O O Hf O O O Hf Hf Hf O Hf O O O Hf Hf O O Hf O O O O O Hf O O O O O Cs O O Cs Te Cs O Te Te O Te Cs O", "tags": "010010110101110000001111100001100101110110010101000011100010001111111111211221122212122212112112111122211112121122222122212122222121121112112111111111111111111111", "positions_angstrom": [[6.141, 8.973, 7.742], [9.534, 6.84, 11.004], [9.391, 1.949, 9.502], [10.166, 5.298, 6.696], [1.085, 7.862, 10.27], [6.963, 2.756, 8.854], [8.322, 3.218, 9.644], [2.143, 9.598, 12.857], [1.742, 6.793, 5.924], [4.551, 8.793, 10.92], [8.683, 5.002, 7.302], [8.476, 0.133, 11.558], [10.201, 5.227, 14.077], [5.677, 10.31, 14.625], [5.403, 3.307, 6.896], [3.148, 7.397, 8.1], [1.824, 9.548, 8.425], [3.17, 6.574, 6.696], [3.683, 3.306, 8.874], [4.172, 9.455, 9.491], [5.902, 9.569, 11.39], [9.34, 3.957, 13.443], [7.574, 5.578, 12.686], [3.825, 3.438, 10.602], [4.684, 7.179, 10.734], [0.199, 6.823, 6.446], [8.494, 9.266, 7.018], [4.538, 7.1, 5.967], [6.724, 8.22, 5.446], [4.13, 1.972, 11.244], [3.818, 2.93, 13.663], [7.877, 6.436, 7.08], [0.592, 8.653, 9.012], [2.507, 3.994, 11.375], [10.077, 9.801, 9.495], [8.994, 0.368, 10.026], [0.452, 7.343, 11.789], [7.294, 9.672, 12.218], [7.638, 0.006, 9.256], [8.062, 6.726, 11.63], [7.063, 10.158, 13.754], [3.407, 5.007, 6.947], [8.854, 4.558, 8.875], [1.752, 6.369, 11.942], [5.357, 8.448, 6.385], [7.067, 6.366, 10.382], [4.016, 9.436, 6.727], [4.706, 0.546, 13.577], [8.147, 7.855, 6.236], [7.968, 3.675, 6.616], [6.979, 1.038, 6.909], [7.304, 10.127, 7.729], [3.725, 1.546, 12.795], [5.536, 5.892, 10.284], [6.754, 3.115, 13.436], [4.506, 4.257, 7.863], [0.11, 7.644, 7.848], [5.345, 5.358, 8.776], [7.78, 8.144, 12.357], [3.329, 9.028, 8.175], [9.567, 7.525, 5.468], [6.842, 2.643, 7.244], [10.201, 6.67, 13.315], [1.199, 4.562, 13.788], [3.386, 9.0, 11.998], [7.92, 3.969, 12.718], [5.019, 4.51, 11.033], [5.125, 8.764, 14.944], [7.131, 3.979, 17.982], [2.26, 5.049, 12.654], [0.734, 8.893, 12.484], [2.287, 0.745, 12.716], [10.436, 3.626, 25.552], [5.202, 0.198, 21.135], [10.038, 10.324, 18.946], [10.434, 10.317, 24.026], [5.185, 9.198, 23.739], [6.952, 6.006, 21.774], [5.018, 6.703, 21.462], [5.184, 6.476, 23.54], [5.185, 3.947, 23.73], [6.933, 3.627, 25.549], [0.459, 7.511, 21.205], [8.684, 9.202, 23.734], [3.164, 2.134, 19.647], [6.935, 5.065, 24.02], [10.437, 6.433, 25.492], [10.432, 1.183, 25.503], [4.103, 3.488, 18.492], [1.684, 9.197, 23.735], [5.204, 8.484, 18.153], [3.535, 5.262, 21.892], [1.684, 7.724, 25.123], [5.197, 6.159, 19.417], [1.741, 5.753, 21.028], [8.686, 3.952, 23.737], [1.939, 9.025, 19.126], [3.566, 5.492, 13.507], [5.675, 8.47, 20.727], [3.382, 7.431, 18.644], [5.192, 1.226, 23.542], [8.685, 6.479, 23.537], [3.432, 8.873, 25.554], [7.062, 0.034, 21.934], [4.445, 2.03, 21.099], [3.46, 9.953, 21.959], [5.223, 4.829, 17.708], [1.685, 2.478, 25.128], [9.016, 6.692, 21.449], [5.184, 7.726, 25.126], [7.242, 6.492, 17.283], [4.306, 0.348, 19.179], [10.437, 5.063, 24.02], [3.435, 6.43, 25.495], [1.689, 6.474, 23.537], [10.433, 8.874, 25.55], [3.435, 10.311, 24.025], [5.867, 10.363, 17.987], [6.934, 6.433, 25.494], [6.935, 8.875, 25.552], [8.686, 1.231, 23.542], [1.696, 9.234, 21.207], [1.687, 3.945, 23.733], [2.024, 5.971, 19.082], [3.436, 3.624, 25.55], [3.436, 5.063, 24.02], [8.684, 7.729, 25.122], [5.186, 2.479, 25.124], [3.437, 1.182, 25.495], [8.529, 10.486, 20.391], [1.681, 1.224, 23.545], [3.102, 7.534, 20.823], [5.906, 0.479, 16.056], [6.935, 10.317, 24.027], [0.634, 1.922, 21.553], [9.414, 1.816, 20.678], [1.722, 3.37, 20.615], [8.685, 2.479, 25.129], [10.358, 5.121, 21.833], [5.063, 3.99, 15.837], [6.939, 1.184, 25.502], [10.49, 10.255, 21.911], [6.795, 0.75, 19.581], [6.911, 7.717, 19.173], [8.354, 8.408, 20.614], [1.789, 0.763, 20.524], [8.435, 6.062, 19.516], [2.81, 8.548, 16.885], [3.983, 6.268, 17.005], [1.203, 2.096, 7.592], [1.925, 1.325, 17.966], [7.6, 9.299, 18.235], [1.738, 3.972, 16.654], [8.556, 5.191, 17.739], [8.981, 8.43, 15.426], [8.059, 3.467, 11.177], [3.455, 7.848, 15.282], [1.041, 10.187, 17.855], [2.405, 9.268, 14.438], [5.159, 4.338, 14.005], [7.02, 3.291, 20.977], [9.79, 5.426, 15.617]]}, "structure_after_r2SCAN": {"cell_angstrom": [10.5, 10.5, 31.0], "elements": "O O O O O O Si Si O Si Si O Si Si O O O Si O O O O O Si O Si O O O O O O Si O O Si Si Si O Si O O O O Si O O O Si O O Si Si Si O Si O O O Si O Si O O O Si O O O Si O O O Hf O Hf O O Hf O O O O O Hf Hf O O O O O O Hf O Hf O O O O Hf O O O O O O Hf Hf Hf Hf O O Hf O O O Hf Hf O O O Hf O O O Hf Hf Hf O Hf O O O Hf Hf O O Hf O O O O O Hf O O O O O Cs O O Cs Te Cs O Te Te O Te Cs O", "tags": "010010110101110000001111100001100101110110010101000011100010001111111111211221122212122212112112111122211112121122222122212122222121121112112111111111111111111111", "positions_angstrom": [[6.141, 8.973, 7.742], [9.66, 6.736, 10.997], [9.391, 1.949, 9.502], [10.166, 5.298, 6.696], [1.129, 7.865, 10.246], [6.963, 2.756, 8.854], [8.325, 3.217, 9.657], [2.269, 9.554, 12.903], [1.742, 6.793, 5.924], [4.624, 8.77, 10.905], [8.683, 5.002, 7.302], [8.533, 0.119, 11.541], [10.398, 5.196, 14.048], [5.849, 10.321, 14.574], [5.403, 3.307, 6.896], [3.148, 7.397, 8.1], [1.824, 9.548, 8.425], [3.17, 6.574, 6.696], [3.683, 3.306, 8.874], [4.172, 9.455, 9.491], [6.006, 9.508, 11.328], [9.61, 3.926, 13.334], [7.76, 5.522, 12.723], [3.893, 3.404, 10.611], [4.778, 7.165, 10.685], [0.199, 6.823, 6.446], [8.494, 9.266, 7.018], [4.538, 7.1, 5.967], [6.724, 8.22, 5.446], [4.211, 1.943, 11.239], [3.982, 2.87, 13.708], [7.877, 6.436, 7.08], [0.592, 8.653, 9.012], [2.597, 3.965, 11.393], [10.077, 9.801, 9.495], [9.001, 0.372, 10.02], [0.573, 7.305, 11.79], [7.386, 9.607, 12.183], [7.638, 0.006, 9.256], [8.189, 6.646, 11.626], [7.218, 10.101, 13.702], [3.407, 5.007, 6.947], [8.854, 4.558, 8.875], [1.89, 6.344, 11.871], [5.357, 8.448, 6.385], [7.154, 6.262, 10.406], [4.016, 9.436, 6.727], [4.869, 0.488, 13.477], [8.147, 7.855, 6.236], [7.968, 3.675, 6.616], [6.979, 1.038, 6.909], [7.304, 10.127, 7.729], [3.838, 1.508, 12.811], [5.608, 5.854, 10.289], [7.042, 3.053, 13.574], [4.506, 4.257, 7.863], [0.11, 7.644, 7.848], [5.345, 5.358, 8.776], [7.908, 8.092, 12.277], [3.329, 9.028, 8.175], [9.567, 7.525, 5.468], [6.842, 2.643, 7.244], [10.37, 6.642, 13.292], [1.421, 4.602, 13.829], [3.481, 8.964, 11.989], [8.119, 3.911, 12.764], [5.108, 4.452, 10.996], [5.317, 8.795, 14.916], [7.69, 4.215, 17.857], [2.43, 5.07, 12.649], [0.857, 8.86, 12.476], [2.4, 0.712, 12.736], [11.175, 4.118, 25.48], [5.957, 0.511, 20.987], [10.652, 10.764, 18.882], [11.174, 10.808, 23.955], [5.924, 9.69, 23.668], [7.681, 6.372, 21.724], [5.766, 7.08, 21.382], [5.923, 6.968, 23.468], [5.924, 4.438, 23.658], [7.672, 4.118, 25.478], [1.159, 7.961, 21.154], [9.424, 9.693, 23.662], [3.893, 2.505, 19.594], [7.674, 5.556, 23.948], [11.176, 6.924, 25.42], [11.172, 1.674, 25.432], [4.731, 3.934, 18.445], [2.423, 9.688, 23.663], [5.745, 8.867, 18.12], [4.257, 5.715, 21.822], [2.423, 8.216, 25.052], [5.887, 6.512, 19.318], [2.44, 6.199, 21.0], [9.425, 4.443, 23.666], [2.587, 9.506, 19.1], [3.781, 5.485, 13.415], [6.406, 8.831, 20.629], [3.969, 7.878, 18.64], [5.931, 1.717, 23.471], [9.424, 6.97, 23.466], [4.171, 9.364, 25.482], [7.783, 0.479, 21.872], [5.235, 2.376, 20.971], [4.212, 10.369, 21.876], [5.849, 5.234, 17.63], [2.424, 2.969, 25.057], [9.71, 7.124, 21.343], [5.923, 8.217, 25.055], [7.818, 6.69, 17.188], [5.018, 0.756, 19.052], [11.176, 5.554, 23.949], [4.174, 6.921, 25.424], [2.428, 6.965, 23.466], [11.172, 9.365, 25.479], [4.174, 10.802, 23.954], [6.516, 10.67, 17.83], [7.673, 6.924, 25.423], [7.674, 9.366, 25.481], [9.425, 1.723, 23.471], [2.42, 9.679, 21.194], [2.426, 4.436, 23.662], [2.675, 6.374, 19.043], [4.175, 4.115, 25.479], [4.175, 5.554, 23.949], [9.423, 8.22, 25.05], [5.925, 2.97, 25.053], [4.176, 1.673, 25.423], [9.34, 10.934, 20.514], [2.42, 1.716, 23.474], [3.799, 7.974, 20.749], [6.133, 0.646, 15.897], [7.674, 10.808, 23.956], [1.382, 2.44, 21.523], [10.172, 2.307, 20.633], [2.474, 3.812, 20.556], [9.424, 2.97, 25.057], [11.062, 5.568, 21.748], [5.344, 4.289, 15.762], [7.678, 1.676, 25.431], [11.17, 10.696, 21.835], [7.601, 0.88, 19.44], [7.597, 8.093, 19.0], [9.064, 8.817, 20.4], [2.507, 1.213, 20.528], [9.055, 6.431, 19.415], [3.106, 8.676, 16.871], [4.62, 6.694, 16.892], [1.246, 2.071, 7.693], [2.567, 1.742, 17.94], [8.15, 9.458, 17.732], [2.22, 4.382, 16.801], [9.128, 5.417, 17.696], [9.552, 8.709, 15.302], [8.101, 3.437, 11.193], [3.725, 7.823, 15.351], [1.652, 10.626, 17.814], [2.549, 9.219, 14.45], [5.35, 4.291, 13.926], [7.714, 3.661, 20.908], [9.943, 5.388, 15.569]]}, "run_times": ["melt and quench of 2 cells with the learned potential PET-MAD, 64 runs (162 atoms): 2,031 to 5,428 s each on 4 vCPUs (AMD EPYC, Intel Xeon).", "r²SCAN relaxation, 127 runs (162 atoms): 138 to 1,164 s each on 16 vCPUs (AMD EPYC, Intel Xeon).", "HSE06 single point, 4 runs (162 atoms): 661 to 1,314 s each on 16 vCPUs (AMD EPYC, Intel Xeon)."]}